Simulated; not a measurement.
{"material": "amorphous Si₅₈Al₃₃B₉ oxide", "nominal_atomic_percent": {"Al": 11.83, "B": 3.23, "O": 64.16, "Si": 20.79}, "how_its_cells_were_made": "The learned potential PET-MAD-S 1.6 cooled 6 melts of about 100 atoms (starting temperature 4400 to 4500 K) at 120 K/ps, with its pressure corrected to DFT's, to 45% of their starting temperature, and then to 300 K in a few ps. VASP, in r²SCAN+rVV10 without spin, then relaxed each glass's atoms and volume at 0 K. Springs kept the hot anions from pairing. So fast a quench leaves more disorder than a real glass has, and the composition may really crystallise or unmix.", "cell": "Number 2 of 6. One cell's values scatter about the glass's.", "atoms_in_the_cell": {"Al": 12, "B": 4, "O": 64, "Si": 20}, "structure": {"method": "A learned potential's quench, last relaxed in r²SCAN+rVV10 by our DFT code.", "cubic_cell_side_angstrom": 11.127, "positions_angstrom": {"Al": [[8.09, 9.49, 8.97], [3.36, 9.99, 3.71], [7.1, 7.0, 10.75], [1.74, 3.1, 2.83], [2.51, 7.78, 0.68], [10.95, 0.92, 1.06], [5.07, 8.41, 1.52], [8.33, 0.22, 1.76], [3.11, 5.64, 2.26], [10.67, 8.29, 4.79], [4.87, 0.82, 5.74], [8.25, 2.89, 1.2]], "B": [[6.03, 10.61, 3.44], [2.24, 1.08, 4.9], [6.69, 10.67, 10.69], [3.56, 10.13, 10.57]], "O": [[7.0, 6.89, 5.97], [2.71, 8.43, 3.98], [1.18, 2.66, 7.59], [8.46, 7.83, 9.96], [2.71, 4.4, 6.33], [6.07, 3.15, 8.82], [6.72, 4.46, 6.78], [10.32, 10.54, 1.86], [10.54, 9.28, 9.7], [9.96, 8.09, 0.95], [3.34, 0.16, 4.96], [0.32, 6.63, 4.45], [7.51, 1.94, 6.93], [9.45, 1.66, 1.59], [10.96, 0.66, 10.52], [1.39, 1.71, 1.55], [0.44, 4.06, 3.53], [8.4, 2.71, 4.55], [8.63, 0.19, 5.27], [2.68, 5.92, 4.02], [5.51, 3.2, 0.18], [0.34, 8.59, 3.2], [2.92, 9.42, 6.98], [2.48, 10.74, 2.47], [6.57, 5.47, 10.22], [7.82, 10.59, 0.33], [6.68, 9.37, 5.31], [6.53, 9.8, 9.66], [6.81, 4.88, 4.22], [6.97, 1.65, 1.71], [2.5, 6.97, 6.33], [9.36, 5.17, 4.54], [2.89, 4.02, 1.97], [8.0, 8.75, 7.44], [2.88, 0.12, 10.99], [2.36, 2.13, 4.1], [2.37, 6.66, 10.5], [0.16, 4.68, 6.19], [4.02, 7.02, 1.68], [8.02, 3.32, 10.68], [1.18, 0.79, 5.69], [3.86, 9.11, 0.39], [4.18, 1.49, 1.67], [0.51, 8.75, 6.11], [7.45, 10.39, 3.12], [3.83, 9.88, 9.29], [9.11, 8.81, 4.5], [5.31, 8.4, 7.44], [5.05, 10.96, 7.13], [5.04, 2.44, 6.34], [1.23, 9.01, 0.76], [8.38, 4.17, 2.3], [6.56, 7.89, 0.93], [10.87, 6.64, 10.02], [1.65, 6.73, 2.01], [0.28, 0.17, 8.03], [5.78, 0.48, 4.25], [8.93, 11.0, 8.86], [1.34, 5.13, 8.53], [5.07, 9.71, 2.92], [1.36, 7.82, 8.42], [5.67, 0.45, 10.96], [4.76, 5.78, 5.5], [10.09, 1.94, 6.47]], "Si": [[6.33, 5.49, 5.63], [6.27, 2.96, 7.23], [1.62, 7.32, 3.53], [10.96, 5.01, 4.64], [3.19, 5.75, 5.59], [1.25, 6.53, 9.37], [5.55, 1.72, 0.84], [8.05, 9.96, 4.68], [8.64, 1.72, 5.82], [10.04, 7.95, 10.45], [2.77, 0.72, 1.37], [1.79, 8.29, 6.95], [6.57, 3.84, 10.2], [11.05, 9.07, 1.67], [4.32, 9.7, 7.76], [10.46, 10.9, 9.3], [8.24, 4.2, 3.88], [1.34, 4.22, 7.2], [6.71, 8.34, 6.61], [0.39, 1.37, 6.97]]}}, "density": {"method": "The volume that VASP's r²SCAN+rVV10 gave after the learned potential's quench.", "known_error": "It was 4% from the measured density (root mean square) in 45 oxide glasses and dense films.", "g_per_cm3": 2.35}, "thermal_conductivity": {"method": "Calculated by the harmonic theory of Allen and Feldman, in r²SCAN+rVV10 without spin, by our plane-wave PAW DFT code. That relaxed the cell's atoms again at its volume, to 0.003 eV/Å, and found its force constants by perturbation theory, at 500 eV and Γ. They were interpolated to 4×4×4 wavevectors, with the long-ranged forces of the Born charges. A mode's diffusivity sums its couplings to the others by the heat flux, and we gave that sum's delta function a Gaussian's standard deviation of 1.5 meV, which is four spacings of the lower half of the modes. The modes have Bose–Einstein statistics, and the structure is frozen at every temperature. Anharmonicity, the long free paths of sound waves, any electrons' heat and a film's interfaces are left out.", "known_error": "It usually reads low, and it failed its check on films. For about 55 bulk oxide glasses at room temperature, it gave a median 0.8 of the measured value, and 0.65 to 1.1 for eight in ten. About a quarter of those were measured as diffusivities, which we multiplied by our own heat capacities. For 19 oxide and nitride films the median was 0.8 too, but that range was 0.5 to 1.6, and it predicted the changes between one laboratory's films no better than assuming none. In–Zn and In–Ga–Zn oxides read 0.45 to 0.75, and no oxide of Hf or Zr could be checked. Other temperatures are nearly unchecked, and the cold values can be much lower still, as Si₃N₄'s was at 100 K.", "at_300_k_w_per_m_k": 0.89, "along_x_y_and_z_at_300_k_w_per_m_k": [0.858, 0.978, 0.835], "by_temperature_w_per_m_k": {"100 K": 0.424, "150 K": 0.602, "200 K": 0.729, "250 K": 0.821, "300 K": 0.89, "400 K": 0.985, "500 K": 1.04, "600 K": 1.08}}, "dielectric_response": {"method": "Perturbation theory in r²SCAN+rVV10 by our DFT code, on a shifted 2×2×2 mesh, with the ions' part from the harmonic modes at Γ. One soft mode can dominate that part in a cell.", "known_error": "These weren't themselves checked against measurements. In 356 oxide cells both constants were a median 2% above those of a method in VASP, whose static constant erred by about 25% against measured oxides. That one was 1.6 to 1.8 times too high for five of nine films with much La or Zr, and only 0.4 to 0.6 of the four highest measured constants, those of Nb₂O₅, SrTa₂O₆, LaLuO₃ and a bismuth borate.", "electronic_dielectric_constant": 2.28, "static_dielectric_constant": 4.92, "mean_born_charges_e": {"Al": 2.63, "B": 2.2, "O": -1.64, "Si": 3.22}}, "run_times": ["r²SCAN+rVV10 relaxation, perturbation theory with a field and Allen–Feldman sums in our DFT code (100 atoms): 528 s on 16 vCPUs (AMD EPYC)."]}